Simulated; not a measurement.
{"material": "amorphous SiO₂/largely crystalline HfO₂ with an oxide layer of 50% Ge and 50% La, at 3.6×10¹⁴ cations/cm²", "family": "thinner and thicker dipole layers between amorphous silica and largely crystalline hafnia", "design": {"dopant": "La", "codopant": "Ge", "share": 50, "cations": 4}, "added_cations_1e14_per_cm2": {"Ge": 1.81, "La": 1.81}, "method": "Learned potentials made this structure. NEP89 quenched the two films, and PET-MAD relaxed them, and then, with every mass set to 25 u, melted the middle of the stack at 5000 K, held it at 3200 K for 4.5 ps, cooled it to 1400 K in 9 ps and then to 100 K, and relaxed it. r²SCAN at 500 eV (PAW, Γ point, dipole correction) then relaxed it for up to 12 steps, towards 0.12 eV/Å. Atoms tagged 0 stayed where the potentials put them, and those tagged 2 moved as one body. The undoped stacks' and crystalline oxides' values were calculated beforehand in the DFT code, with the same PAW files. A threshold shift is the vacuum step of a blank, which is the same stack with a layer of HfO₂, less this stack's. The blank's layer has as many cations as this one. What HSE06 adds to the blank is taken from a blank with eight. No cell was tested for whether bonds still join the silica to the hafnia.", "check_against_measurements": "At this dose the method failed its check. With La, Al and Y, mean shifts from the blank were 0.165 V off, where predicting no shift gives 0.166, though the three came out in the measured order. From the stack with no layer, which wasn't the check's zero, they were 0.05 V off. The measured values were interpolated or scaled from other doses, and the other elements and quantities are unchecked at this one. No measured shift was compared for Ge. Measured with La alone, in other stacks: −55 mV for each 10¹⁴/cm² (Suarez-Segovia et al., IEEE Electron Device Letters), and −0.35 V from a cap of unknown dose (Sato et al., VLSI Symposium 2008).", "limits": "There is no silicon channel, gate metal or fixed charge, and the layer was put at the interface by hand. The potentials have no explicit long-range electrostatics. PET-MAD's energies favour large dipoles more than r²SCAN's do, so it probably exaggerates differences between layers. The slab's free faces can set its gap. The melt's height is fixed by an assumed volume for each oxide, which the added thickness mostly repeats.", "note": "This is one small glass. Its step scatters from glass to glass by 0.6 to 1.2 V, depending on the layer, so only the mean of many is a prediction. A state's shares are as the DFT code divides it among the atoms, and another division would give other shares.", "zero_of_the_shifts": "The blank only adds HfO₂ to HfO₂, which should shift nothing, yet its vacuum step lies 0.21 ± 0.05 V from that of the stack with no layer, for an unknown cause. So the zero of these shifts is unsure by about that much, and those from the blank were mostly more negative than the measured ones.", "threshold_shift_of_all_cells_V": {"mean": -0.225, "standard_error": 0.069, "cells": 127, "mean_from_the_stack_with_no_layer": -0.007}, "r2SCAN": {"vacuum_step_hafnia_less_silica_eV": -2.501, "slab_gap_eV": 3.413, "highest_filled_state_shares": {"O": 0.95, "Si": 0.04, "Hf": 0.0, "Ge": 0.0, "La": 0.0}, "lowest_empty_state_shares": {"O": 0.39, "Si": 0.0, "Hf": 0.61, "Ge": 0.0, "La": 0.0}, "threshold_shift_V": 1.13, "largest_force_left_eV_per_angstrom": 0.09, "dopants": {"Ge": {"effective_coordination_number": 4.27, "oxygen_bond_angstrom": 1.798, "share_of_its_oxygens_on_Si": 0.0, "share_of_its_oxygens_on_Hf": 0.89}, "La": {"effective_coordination_number": 5.09, "oxygen_bond_angstrom": 2.421, "share_of_its_oxygens_on_Si": 0.67, "share_of_its_oxygens_on_Hf": 0.33}}, "Si_O_Si_bridges": 45, "oxygens_on_one_Si": 7, "O_O_bonds": 0}, "structure_from_the_learned_potentials": {"cell_angstrom": [10.5, 10.5, 28.0], "elements": "O O O O O O O O O Si O O Si Si O Si Si Si O O O O O O O Si O O O O O Si O O O O O O O O O O Si Si Si O Si O O O Si O O O Si Si O O Si Si Si O Si O Si Si O O Si O Si Si O Hf O O O O O O O Hf Hf O O O Hf Hf O Hf O O O Hf Hf O Hf O O O Hf O O O O O O Hf O O O O Hf O O Hf O Hf Hf O O O O Hf O Hf O O O O O Hf O Hf Hf O Hf Hf O Hf O Hf O O O Ge O O O O Ge O La O La", "tags": "10010001001010111010110111011000110111100011001000000010111011111011000022212112122111212112221111111212121121222111112212211211122222122122212211111111111", "positions_angstrom": [[2.458, 2.301, 10.375], [7.977, 2.748, 6.972], [0.426, 9.484, 7.554], [6.961, 4.043, 16.858], [2.584, 2.646, 5.845], [4.185, 0.449, 6.306], [9.515, 9.741, 5.368], [1.472, 5.577, 9.88], [2.039, 4.202, 7.871], [7.746, 1.691, 8.168], [0.293, 10.229, 12.556], [6.371, 1.012, 7.711], [2.593, 0.915, 9.564], [0.568, 9.525, 5.928], [7.02, 6.577, 13.681], [5.27, 5.067, 9.928], [1.578, 5.612, 11.474], [9.56, 9.828, 8.342], [6.644, 9.934, 10.042], [1.297, 8.131, 5.431], [8.787, 6.322, 10.118], [4.106, 0.416, 9.886], [8.597, 4.931, 5.731], [6.716, 8.515, 11.887], [7.554, 2.111, 9.758], [3.205, 3.142, 11.521], [0.085, 3.268, 6.343], [9.166, 2.755, 11.772], [5.885, 6.069, 11.106], [8.351, 9.051, 7.587], [9.152, 0.88, 8.172], [5.559, 10.349, 6.964], [3.53, 2.287, 12.856], [0.05, 5.898, 12.051], [2.138, 6.81, 7.606], [1.503, 10.369, 10.139], [9.174, 9.368, 9.864], [6.646, 2.304, 12.373], [1.957, 4.138, 12.055], [9.245, 4.48, 8.315], [2.243, 1.184, 7.997], [7.773, 6.522, 7.682], [9.798, 7.138, 11.151], [3.602, 7.961, 11.894], [9.147, 3.828, 6.806], [1.614, 5.299, 5.548], [6.968, 2.556, 13.971], [8.038, 7.598, 5.345], [1.598, 0.23, 5.595], [6.657, 4.666, 8.942], [1.607, 3.85, 6.353], [4.051, 5.562, 8.864], [10.165, 6.702, 6.711], [6.602, 9.758, 5.824], [7.874, 1.875, 11.342], [1.216, 6.734, 6.271], [9.616, 0.53, 16.622], [8.963, 8.217, 12.008], [5.094, 9.625, 9.752], [2.69, 1.112, 6.428], [6.154, 7.108, 12.41], [2.574, 9.133, 12.246], [7.884, 9.348, 10.996], [4.348, 8.382, 10.505], [1.169, 9.471, 11.462], [8.066, 5.465, 8.862], [4.475, 3.913, 10.814], [8.163, 0.294, 11.784], [8.619, 6.443, 6.309], [5.19, 9.317, 8.196], [2.451, 5.576, 8.619], [8.099, 9.102, 5.975], [5.595, 3.937, 20.838], [4.126, 7.437, 22.225], [2.83, 2.19, 22.6], [4.229, 6.204, 18.554], [5.272, 9.187, 22.651], [5.608, 2.444, 14.924], [3.39, 4.583, 14.563], [8.125, 3.938, 20.648], [9.53, 5.377, 15.535], [6.712, 5.687, 21.128], [1.461, 2.19, 21.125], [1.717, 2.049, 18.8], [9.488, 5.558, 18.358], [0.46, 7.635, 17.763], [1.463, 9.189, 21.123], [8.068, 4.076, 18.529], [0.024, 2.187, 22.652], [3.15, 0.303, 18.359], [1.281, 3.931, 17.154], [2.831, 9.192, 22.598], [2.829, 5.693, 22.599], [4.126, 0.437, 22.228], [7.423, 5.658, 15.399], [4.075, 3.974, 16.93], [2.853, 3.811, 18.561], [4.257, 2.124, 18.743], [3.774, 1.305, 16.452], [6.953, 2.327, 18.971], [2.604, 7.459, 18.515], [2.876, 7.439, 20.64], [1.901, 9.276, 19.118], [5.27, 5.686, 22.65], [1.51, 0.038, 17.051], [8.08, 5.69, 22.604], [9.401, 9.416, 18.439], [3.378, 2.586, 14.791], [0.345, 3.94, 20.838], [6.964, 5.881, 19.036], [0.346, 7.439, 20.837], [0.024, 9.189, 22.651], [9.376, 7.438, 22.23], [4.163, 8.855, 17.991], [5.371, 6.369, 16.061], [5.593, 2.291, 17.149], [6.917, 8.783, 18.95], [0.428, 5.736, 16.926], [4.124, 3.936, 22.228], [8.126, 0.439, 20.646], [7.634, 7.184, 16.912], [8.082, 2.19, 22.605], [8.127, 7.438, 20.646], [0.6, 1.938, 16.97], [1.716, 5.606, 19.012], [6.713, 2.189, 21.13], [8.288, 1.676, 14.355], [6.753, 0.675, 17.05], [0.663, 8.007, 10.823], [2.875, 0.439, 20.642], [5.598, 0.439, 20.838], [9.378, 0.437, 22.229], [0.347, 0.439, 20.834], [1.461, 5.69, 21.124], [8.661, 7.498, 18.634], [5.272, 2.188, 22.655], [6.714, 9.188, 21.128], [8.248, 0.708, 18.268], [5.6, 7.438, 20.837], [9.376, 3.938, 22.232], [8.081, 9.191, 22.603], [5.708, 7.382, 17.974], [2.873, 3.939, 20.644], [0.023, 5.689, 22.653], [1.302, 2.333, 15.079], [0.081, 9.38, 17.011], [4.702, 7.574, 13.014], [9.392, 2.521, 18.084], [2.449, 6.461, 16.503], [7.595, 4.065, 14.138], [3.849, 5.5, 15.964], [2.79, 6.566, 11.833], [9.993, 3.561, 13.565], [10.241, 8.661, 15.492], [9.129, 9.951, 13.956]]}, "structure_after_r2SCAN": {"cell_angstrom": [10.5, 10.5, 28.0], "elements": "O O O O O O O O O Si O O Si Si O Si Si Si O O O O O O O Si O O O O O Si O O O O O O O O O O Si Si Si O Si O O O Si O O O Si Si O O Si Si Si O Si O Si Si O O Si O Si Si O Hf O O O O O O O Hf Hf O O O Hf Hf O Hf O O O Hf Hf O Hf O O O Hf O O O O O O Hf O O O O Hf O O Hf O Hf Hf O O O O Hf O Hf O O O O O Hf O Hf Hf O Hf Hf O Hf O Hf O O O Ge O O O O Ge O La O La", "tags": "10010001001010111010110111011000110111100011001000000010111011111011000022212112122111212112221111111212121121222111112212211211122222122122212211111111111", "positions_angstrom": [[2.42, 2.319, 10.325], [7.977, 2.748, 6.972], [0.426, 9.484, 7.554], [7.352, 4.016, 16.568], [2.584, 2.646, 5.845], [4.185, 0.449, 6.306], [9.515, 9.741, 5.368], [1.496, 5.582, 9.891], [2.039, 4.202, 7.871], [7.746, 1.691, 8.168], [0.389, 10.292, 12.51], [6.371, 1.012, 7.711], [2.622, 0.919, 9.545], [0.568, 9.525, 5.928], [7.216, 6.554, 13.477], [5.282, 5.054, 9.872], [1.662, 5.633, 11.472], [9.56, 9.828, 8.342], [6.676, 10.021, 10.021], [1.297, 8.131, 5.431], [8.815, 6.315, 10.133], [4.157, 0.49, 9.86], [8.597, 4.931, 5.731], [6.796, 8.438, 11.705], [7.55, 2.147, 9.713], [3.27, 3.122, 11.418], [0.085, 3.268, 6.343], [9.341, 2.697, 11.545], [5.878, 6.043, 11.048], [8.351, 9.051, 7.587], [9.152, 0.88, 8.172], [5.559, 10.349, 6.964], [3.7, 2.196, 12.667], [0.134, 5.898, 12.049], [2.138, 6.81, 7.606], [1.604, 10.319, 10.132], [9.208, 9.31, 9.842], [6.799, 2.329, 12.241], [2.068, 4.143, 12.034], [9.245, 4.48, 8.315], [2.243, 1.184, 7.997], [7.773, 6.522, 7.682], [9.846, 7.137, 11.155], [3.687, 7.972, 11.899], [9.147, 3.828, 6.806], [1.614, 5.299, 5.548], [7.232, 2.584, 13.785], [8.038, 7.598, 5.345], [1.598, 0.23, 5.595], [6.657, 4.666, 8.942], [1.607, 3.85, 6.353], [4.051, 5.562, 8.864], [10.165, 6.702, 6.711], [6.602, 9.758, 5.824], [8.005, 1.856, 11.233], [1.216, 6.734, 6.271], [9.969, 0.455, 16.306], [9.042, 8.228, 12.027], [5.129, 9.686, 9.74], [2.69, 1.112, 6.428], [6.238, 7.071, 12.298], [2.632, 9.105, 12.306], [7.926, 9.364, 10.928], [4.387, 8.45, 10.514], [1.257, 9.461, 11.468], [8.066, 5.465, 8.862], [4.532, 3.867, 10.724], [8.247, 0.283, 11.731], [8.619, 6.443, 6.309], [5.19, 9.317, 8.196], [2.451, 5.576, 8.619], [8.099, 9.102, 5.975], [6.047, 3.901, 20.497], [4.577, 7.402, 21.885], [3.282, 2.155, 22.26], [4.677, 6.218, 18.244], [5.724, 9.151, 22.31], [5.897, 2.447, 14.737], [3.805, 4.549, 14.257], [8.577, 3.903, 20.307], [9.921, 5.306, 15.23], [7.164, 5.651, 20.788], [1.913, 2.154, 20.785], [2.114, 2.0, 18.495], [9.923, 5.494, 18.021], [0.862, 7.571, 17.452], [1.914, 9.153, 20.782], [8.497, 4.026, 18.196], [0.475, 2.151, 22.311], [3.555, 0.261, 18.022], [1.678, 3.881, 16.843], [3.282, 9.156, 22.257], [3.281, 5.658, 22.258], [4.577, 0.401, 21.887], [7.801, 5.644, 15.124], [4.468, 3.968, 16.642], [3.238, 3.759, 18.233], [4.664, 2.097, 18.462], [4.097, 1.281, 16.207], [7.368, 2.282, 18.648], [3.038, 7.42, 18.172], [3.327, 7.403, 20.3], [2.319, 9.23, 18.78], [5.722, 5.651, 22.31], [1.885, -0.019, 16.734], [8.532, 5.654, 22.264], [9.838, 9.366, 18.136], [3.68, 2.554, 14.569], [0.797, 3.904, 20.498], [7.416, 5.86, 18.7], [0.798, 7.404, 20.497], [0.476, 9.153, 22.31], [9.828, 7.403, 21.89], [4.589, 8.847, 17.653], [5.783, 6.34, 15.794], [5.984, 2.277, 16.882], [7.369, 8.807, 18.632], [0.839, 5.684, 16.575], [4.576, 3.901, 21.888], [8.577, 0.403, 20.306], [8.058, 7.21, 16.596], [8.533, 2.155, 22.265], [8.579, 7.402, 20.306], [0.966, 1.87, 16.682], [2.156, 5.569, 18.682], [7.164, 2.153, 20.79], [8.528, 1.694, 14.182], [7.102, 0.625, 16.731], [0.723, 8.005, 10.842], [3.327, 0.404, 20.301], [6.049, 0.403, 20.498], [9.83, 0.402, 21.889], [0.798, 0.403, 20.494], [1.912, 5.655, 20.784], [9.121, 7.441, 18.3], [5.724, 2.152, 22.315], [7.165, 9.153, 20.787], [8.609, 0.613, 17.937], [6.051, 7.402, 20.497], [9.827, 3.902, 21.892], [8.533, 9.156, 22.263], [6.138, 7.393, 17.663], [3.324, 3.903, 20.303], [0.474, 5.653, 22.312], [1.618, 2.304, 14.823], [0.49, 9.312, 16.692], [4.831, 7.58, 12.986], [9.772, 2.453, 17.755], [2.867, 6.431, 16.183], [7.877, 4.078, 13.879], [4.264, 5.478, 15.641], [2.892, 6.565, 11.823], [10.282, 3.426, 13.315], [10.608, 8.567, 15.198], [9.232, 9.891, 13.887]]}, "run_times": ["melt and quench of 2 cells with the learned potential PET-MAD, 64 runs (155 atoms): 2,180 to 5,433 s each on 4 vCPUs (AMD EPYC, Intel Xeon).", "r²SCAN relaxation, 128 runs (155 atoms): 104 to 811 s each on 16 vCPUs (AMD EPYC, Intel Xeon).", "HSE06 single point, 4 runs (155 atoms): 494 to 588 s each on 16 vCPUs (AMD EPYC)."]}